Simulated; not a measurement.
{"formula": "K2ZnBr4", "space_group": "P2_1", "property": "infrared spectrum", "method": {"name": "r²SCAN+rVV10, from the harmonic vibrations at Γ and the Born charges, with the response to a field in r²SCAN", "program": "dft", "known_error": "In our tests of r²SCAN on 200 measured infrared and Raman lines of 41 crystals, half of the frequencies were within 1.6% and nine in ten within 7%, soft ones worst, but no intensity was compared with a measurement."}, "notes": ["By symmetry, the optical modes are 20A + 19B, seen in both Raman and infrared spectra.", "Only a few kinds of bond are examined in naming a mode's motion, so it may also stretch others.", "The lines are at their harmonic, transverse frequencies. Stability away from Γ wasn't calculated. Intensities are areas, averaged over directions and for a mole of the formula as it's written. A relative one has the largest as 100. Brackets give the direction of the field that is absorbed. Only the main shares of the kinetic energy are given.", "The remaining notes are on the crystal's structure and ground state.", "The gap of a halide in r²SCAN+rVV10 is typically 25 to 35% too narrow, by our tests."], "caution": "Some of these results are doubtful; see the notes after them.", "values": {"infrared_active_lines": 39, "strongest_line_cm-1": 221, "its_intensity_km_per_mol": 87.7, "total_intensity_km_per_mol": 525, "highest_polar_longitudinal_frequency_cm-1": 240, "lines": [{"frequency_cm-1": 34, "symmetry": "A (∥ b)", "relative_intensity": 19, "raman_active": true, "kinetic_energy": "Br 80%, K 19%", "motion": "turns ZnBr₄ groups"}, {"frequency_cm-1": 37, "symmetry": "B (⊥ b)", "relative_intensity": 0, "raman_active": true, "kinetic_energy": "Br 81%, Zn 16%", "motion": "shifts ZnBr₄ groups"}, {"frequency_cm-1": 39, "symmetry": "A (∥ b)", "relative_intensity": 0, "raman_active": true, "kinetic_energy": "Br 71%, K 17%"}, {"frequency_cm-1": 40, "symmetry": "B (⊥ b)", "relative_intensity": 0, "raman_active": true, "kinetic_energy": "Br 84%", "motion": "turns ZnBr₄ groups"}, {"frequency_cm-1": 42, "symmetry": "A (∥ b)", "relative_intensity": 0, "raman_active": true, "kinetic_energy": "Br 95%", "motion": "turns ZnBr₄ groups"}, {"frequency_cm-1": 47, "symmetry": "A (∥ b)", "relative_intensity": 0, "raman_active": true, "kinetic_energy": "Br 70%, Zn 21%", "motion": "shifts ZnBr₄ groups"}, {"frequency_cm-1": 53, "symmetry": "A (∥ b)", "relative_intensity": 0, "raman_active": true, "kinetic_energy": "Br 78%"}, {"frequency_cm-1": 55, "symmetry": "B (⊥ b)", "relative_intensity": 0, "raman_active": true, "kinetic_energy": "Br 62%, K 35%"}, {"frequency_cm-1": 58, "symmetry": "B (⊥ b)", "relative_intensity": 1, "raman_active": true, "kinetic_energy": "Br 92%", "motion": "turns ZnBr₄ groups"}, {"frequency_cm-1": 64, "symmetry": "B (⊥ b)", "relative_intensity": 0, "raman_active": true, "kinetic_energy": "Br 92%", "motion": "turns ZnBr₄ groups"}, {"frequency_cm-1": 68, "symmetry": "A (∥ b)", "relative_intensity": 0, "raman_active": true, "kinetic_energy": "Br 90%", "motion": "bends ZnBr₄ groups"}, {"frequency_cm-1": 71, "symmetry": "A (∥ b)", "relative_intensity": 0, "raman_active": true, "kinetic_energy": "Br 81%, K 16%", "motion": "bends ZnBr₄ groups"}, {"frequency_cm-1": 73, "symmetry": "B (⊥ b)", "relative_intensity": 6, "raman_active": true, "kinetic_energy": "Br 68%, K 25%", "motion": "bends ZnBr₄ groups"}, {"frequency_cm-1": 78, "symmetry": "A (∥ b)", "relative_intensity": 0, "raman_active": true, "kinetic_energy": "Br 61%, Zn 23%, K 16%", "motion": "bends ZnBr₄ groups"}, {"frequency_cm-1": 80, "symmetry": "A (∥ b)", "relative_intensity": 2, "raman_active": true, "kinetic_energy": "K 76%, Br 23%"}, {"frequency_cm-1": 82, "symmetry": "B (⊥ b)", "relative_intensity": 0, "raman_active": true, "kinetic_energy": "Br 71%", "motion": "bends ZnBr₄ groups"}, {"frequency_cm-1": 83, "symmetry": "A (∥ b)", "relative_intensity": 0, "raman_active": true, "kinetic_energy": "Br 46%, K 44%"}, {"frequency_cm-1": 87, "symmetry": "B (⊥ b)", "relative_intensity": 2, "raman_active": true, "kinetic_energy": "Br 64%, K 21%", "motion": "bends ZnBr₄ groups"}, {"frequency_cm-1": 92, "symmetry": "B (⊥ b)", "relative_intensity": 6, "raman_active": true, "kinetic_energy": "K 56%, Br 32%"}, {"frequency_cm-1": 98, "symmetry": "B (⊥ b)", "relative_intensity": 11, "raman_active": true, "kinetic_energy": "K 66%, Br 26%"}, {"frequency_cm-1": 99, "symmetry": "A (∥ b)", "relative_intensity": 63, "raman_active": true, "kinetic_energy": "K 49%, Br 48%"}, {"frequency_cm-1": 102, "symmetry": "A (∥ b)", "relative_intensity": 4, "raman_active": true, "kinetic_energy": "Br 59%, K 39%"}, {"frequency_cm-1": 103, "symmetry": "B (⊥ b)", "relative_intensity": 5, "raman_active": true, "kinetic_energy": "K 58%, Br 42%"}, {"frequency_cm-1": 107, "symmetry": "A (∥ b)", "relative_intensity": 12, "raman_active": true, "kinetic_energy": "K 59%, Br 34%"}, {"frequency_cm-1": 109, "symmetry": "B (⊥ b)", "relative_intensity": 1, "raman_active": true, "kinetic_energy": "Br 54%, K 41%", "motion": "bends ZnBr₄ groups"}, {"frequency_cm-1": 113, "symmetry": "A (∥ b)", "relative_intensity": 0, "raman_active": true, "kinetic_energy": "K 77%, Br 19%"}, {"frequency_cm-1": 116, "symmetry": "B (⊥ b)", "relative_intensity": 97, "raman_active": true, "kinetic_energy": "K 58%, Br 39%"}, {"frequency_cm-1": 119, "symmetry": "B (⊥ b)", "relative_intensity": 89, "raman_active": true, "kinetic_energy": "K 81%, Br 16%"}, {"frequency_cm-1": 120, "symmetry": "A (∥ b)", "relative_intensity": 1, "raman_active": true, "kinetic_energy": "K 72%, Br 26%"}, {"frequency_cm-1": 141, "symmetry": "A (∥ b)", "relative_intensity": 0, "raman_active": true, "kinetic_energy": "K 70%, Br 28%"}, {"frequency_cm-1": 144, "symmetry": "B (⊥ b)", "relative_intensity": 8, "raman_active": true, "kinetic_energy": "K 80%, Br 20%"}, {"frequency_cm-1": 179, "symmetry": "A (∥ b)", "relative_intensity": 0, "raman_active": true, "kinetic_energy": "Br 98%", "motion": "stretches Zn–Br symmetrically"}, {"frequency_cm-1": 181, "symmetry": "B (⊥ b)", "relative_intensity": 8, "raman_active": true, "kinetic_energy": "Br 97%", "motion": "stretches Zn–Br symmetrically"}, {"frequency_cm-1": 204, "symmetry": "A (∥ b)", "relative_intensity": 75, "raman_active": true, "kinetic_energy": "Zn 57%, Br 43%", "motion": "stretches Zn–Br antisymmetrically"}, {"frequency_cm-1": 206, "symmetry": "B (⊥ b)", "relative_intensity": 12, "raman_active": true, "kinetic_energy": "Zn 56%, Br 42%", "motion": "stretches Zn–Br antisymmetrically"}, {"frequency_cm-1": 219, "symmetry": "A (∥ b)", "relative_intensity": 2, "raman_active": true, "kinetic_energy": "Zn 59%, Br 41%", "motion": "stretches Zn–Br antisymmetrically"}, {"frequency_cm-1": 221, "symmetry": "B (⊥ b)", "relative_intensity": 100, "raman_active": true, "kinetic_energy": "Zn 60%, Br 39%", "motion": "stretches Zn–Br antisymmetrically"}, {"frequency_cm-1": 226, "symmetry": "A (∥ b)", "relative_intensity": 7, "raman_active": true, "kinetic_energy": "Zn 59%, Br 40%", "motion": "stretches Zn–Br antisymmetrically"}, {"frequency_cm-1": 227, "symmetry": "B (⊥ b)", "relative_intensity": 59, "raman_active": true, "kinetic_energy": "Zn 57%, Br 42%", "motion": "stretches Zn–Br antisymmetrically"}]}, "structure": {"cell": {"a": 7.167, "b": 7.399, "c": 8.934, "beta": 108.71}, "sites": [["K", "2a", 0.2124, 0, 0.05], ["K", "2a", 0.2704, -0.0021, 0.571], ["Zn", "2a", 0.2189, 0.5308, 0.7961], ["Br", "2a", 0.0181, 0.2634, 0.7427], ["Br", "2a", 0.0241, 0.2702, 0.2703], ["Br", "2a", 0.4006, 0.5582, 0.073], ["Br", "2a", 0.419, 0.5506, 0.6272]], "relaxed_in": "r²SCAN+rVV10", "starting_structure": "a measured one from the Crystallography Open Database"}, "ground_state": {"method": "r²SCAN+rVV10", "program": "dft", "energy_above_hull_meV_per_atom": 0, "magnetic_order": "none"}, "notes_on_the_results": {"notes": ["The second strongest line, at 116 cm⁻¹, is 97% as strong as the strongest, so a small error could make them change places.", "The Born charges, as means over directions and each element's atoms, are 1.19 for K, 1.77 for Zn and −1.04 for Br. A line's dipole needn't follow from the mean Born charges, since their principal values run from −1.61 to −0.73 for Br."]}, "run_times": {"this_property": ["r²SCAN+rVV10 finite-difference Γ-point phonons with their ground state (14 atoms, 24 k-points): 2.2 min on 16 vCPUs (AMD EPYC).", "r²SCAN DFPT permittivity and Born charges with their ground state (14 atoms, 24 k-points, further k-points of its own for the field's response): 23 s on 16 vCPUs (AMD EPYC).", "Together these used 41 vCPU-minutes."]}}